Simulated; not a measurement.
{"formula": "TiNb2P", "space_group": "Cmcm", "property": "electric field gradients and quadrupole couplings", "method": {"name": "r²SCAN", "program": "dft", "known_error": "In our tests on 74 crystals, 83 quadrupole couplings of various elements lay typically 10% from the measured ones, and within 25% four times in five, though small ones can be far off."}, "notes": ["The gradients are for atoms at rest. Vzz is the tensor's principal value of largest size. A coupling is the size of eQVzz/h, for the isotope's tabulated quadrupole moment Q (Stone, IAEA, INDC(NDS)-0833, 2021)."], "caution": "Some of these results are doubtful; see the notes after them.", "values": {"sites": {"Ti": {"Vzz_1e21_V_per_m2": 2.22, "asymmetry": 0.55, "isotope": "49Ti", "quadrupole_coupling_size_MHz": 13.3, "highest_NQR_line_MHz": 2.75}, "Nb": {"Vzz_1e21_V_per_m2": -3.82, "asymmetry": 0.9, "Vzz_axis": "at 84° to its shortest bond (to P)", "isotope": "93Nb", "quadrupole_coupling_size_MHz": 29.5, "highest_NQR_line_MHz": 4.58}, "P": {"Vzz_1e21_V_per_m2": 2.06, "asymmetry": 0.05}}}, "structure": {"cell": {"a": 3.426, "b": 9.601, "c": 7.976}, "sites": [["Ti", "4c", 0, 0.0439, 0.25], ["Nb", "8f", 0, 0.3559, 0.0541], ["P", "4c", 0, 0.7513, 0.25]], "relaxed_in": "r²SCAN", "starting_structure": "a calculated one from the Alexandria database"}, "ground_state": {"method": "r²SCAN", "program": "dft", "energy_above_hull_meV_per_atom": 56, "magnetic_order": "none"}, "notes_on_the_results": {"notes": ["By Löwdin's projections, Nb's d orbitals hold 4.43 electrons, and dxy + dx²−y² − (dxz + dyz)/2 − dz² is −0.13, with z along the axis of Vzz. These counts move charge from anions to cations, so they compare only between sites with like neighbours, and to about 0.03 electron. A positive imbalance makes Vzz more positive, but uneven p orbitals, which aren't counted, often outweigh it.", "At Ti and P, a coarser mesh of k-points may change the gradient by up to a quarter, or by 0.04 × 10²¹ V/m² where it is small.", "Where the asymmetry is near 1, Vzz's sign and axis say little."]}, "run_times": {"this_property": ["r²SCAN single point with electric field gradients, 2 runs (8 atoms): 10 s (1,500 k-points) and 19 s (3,024 k-points) on 16 vCPUs (AMD EPYC).", "r²SCAN single point (8 atoms, 750 k-points): 26 s on 4 vCPUs (AMD EPYC).", "Together these used 9.5 vCPU-minutes."]}}